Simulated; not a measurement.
{"formula": "NaInZrBr6", "space_group": "P-31c", "property": "orbital make-up of the electronic states", "method": {"name": "r²SCAN+rVV10, with Löwdin's projections of the states", "program": "our DFT code", "known_error": "In our tests on 61 crystals, our DFT code and VASP agreed within 0.05 eV on a centre and 1 point on a share nine times in ten, but another choice of orbitals often changes a share by 10 to 60% of itself, and typically moves a centre by 0.1 eV, or by 0.3 for an early metal's d and 0.7 for a metal's p."}, "notes": ["Our DFT code projects the states on free atoms' orbitals, made orthogonal by Löwdin's method, and our own script averages over energy, so counts and shares are approximate.", "A shell's centre is the mean energy of the middle 80% of its filled states, over all its element's atoms, and its marks are the means around their 10% and 90% points. Its count includes its share of the bonds, so a formally empty shell has one too.", "Energies are from the valence-band top, and states are counted down to −17 eV. A shell may have gaps between its marks, so its centre is a mean and needn't be a level. Weight in a distant band can pull a mark far out, and the centre too.", "The shares of the highest filled and the lowest empty state are means over any states that are degenerate with them. Those within 0.3 eV can differ, since a flatter band nearby can outweigh that state.", "The rest of the states lies in shells that aren't named, such as most elements' outer s, or in no orbital, as between the atoms. Most metals' empty p shells aren't projected on, so their neighbours' counts and shares take in part of that weight.", "These states are calculated without spin–orbit coupling, which would split Br 4p and In 5p.", "The remaining notes are on the crystal's structure and ground state.", "The gap of a halide in r²SCAN+rVV10 is typically 25 to 35% too narrow, by our tests."], "structure": {"cell": {"a": 7.265, "c": 13.112}, "sites": [["Na", "2c", "1/3", "2/3", 0.25], ["In", "2b", 0, 0, 0], ["Zr", "2d", "2/3", "1/3", 0.25], ["Br", "12i", 0.0283, 0.3839, 0.6322]], "relaxed_in": "r²SCAN+rVV10", "starting_structure": "a calculated one from the Alexandria database"}, "values": {"filled_shells": {"In 5s": {"electrons_per_atom": 1.9, "centre_eV": -2.5, "lower_mark_eV": -5.0, "upper_mark_eV": -0.4}, "In 5p": {"electrons_per_atom": 0.8, "centre_eV": null, "lower_mark_eV": null, "upper_mark_eV": -2.2}, "Zr 4d": {"electrons_per_atom": 2.5, "centre_eV": null, "lower_mark_eV": null, "upper_mark_eV": -2.3}, "Br 4p": {"electrons_per_atom": 5.4, "centre_eV": -2.79, "lower_mark_eV": -4.1, "upper_mark_eV": -1.7}}, "shares_within_0.3_eV_of_the_valence_band_top_percent": {"Br 4p": 51, "In 5s": 44, "Zr 4d": 2, "the rest": 3}, "shares_within_0.3_eV_of_the_conduction_band_bottom_percent": {"Zr 4d": 77, "Br 4p": 13, "In 5p": 5, "the rest": 4}, "shares_of_the_highest_filled_state_percent": {"Br 4p": 54, "In 5s": 45, "the rest": 2}, "shares_of_the_lowest_empty_state_percent": {"Zr 4d": 78, "In 5p": 12, "Br 4p": 7, "the rest": 4}}, "ground_state": {"method": "r²SCAN+rVV10", "program": "our DFT code", "energy_above_hull_meV_per_atom": 33, "magnetic_order": "none"}, "notes_on_the_results": {"notes": ["Part of In 5p lies far down, among the s bands, which pull its lower mark down to −15.0 eV, and can pull its centre too, which comes out at −5.43 eV, so neither is given as a value.", "Part of Zr 4d lies far down, among the s bands, which pull its lower mark down to −10.7 eV, and can pull its centre too, which comes out at −3.90 eV, so neither is given as a value."]}, "run_times": {"this_property": ["Our DFT code, r²SCAN+rVV10 single point with density of states (18 atoms, 48 k-points, 405-point k-mesh for the density of states): 17 s on 16 vCPUs (AMD EPYC)."]}}